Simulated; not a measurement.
{"formula": "La3IrS2", "space_group": "I4/mmm", "property": "Mössbauer parameters", "of": {"nucleus": "193Ir"}, "method": {"name": "r²SCAN+rVV10", "program": "dft", "known_error": "These runs use's own PAW data, which differ from the ground state's."}, "notes": ["Spin–orbit coupling is left out, which can move the gradients at and beside Ir. In our tests it moved some heavy elements' by next to nothing, and Bi's in Bi₂Se₃ by over half."], "structure": {"cell": {"a": 4.216, "c": 17.501}, "sites": [["La", "2a", 0, 0, 0], ["La", "4e", 0, 0, 0.3412], ["Ir", "2b", 0, 0, 0.5], ["S", "4e", 0, 0, 0.1709]], "relaxed_in": "r²SCAN+rVV10", "starting_structure": "a calculated one from the Alexandria database"}, "values": {"sites": {"Ir": {"isomer_shift_mm_per_s": 3.71, "quadrupole_splitting_mm_per_s": 6.11, "Vzz_1e21_V_per_m2": 39.6, "asymmetry": 0, "Vzz_axis": "along c (towards a neighbouring La)"}}}, "ground_state": {"method": "r²SCAN+rVV10", "program": "dft", "energy_above_hull_meV_per_atom": 30, "magnetic_order": "none"}, "notes_on_the_results": {"notes": ["The parameters are for atoms at rest. Velocities are for the γ ray of 73 keV. The splitting has the sign of eQVzz, for the ground level's tabulated quadrupole moment Q of +751 mb (Stone, IAEA, INDC(NDS)-0833, 2021).", "By Löwdin's projections in the DFT code, Ir's d orbitals hold 8.13 electrons, and dxy + dx²−y² − (dxz + dyz)/2 − dz² is +0.15, with z along the axis of Vzz. These counts move charge from anions to cations, so they compare only between sites with like neighbours, and to about 0.03 electron. A positive imbalance makes Vzz more positive, but uneven p orbitals, which aren't counted, often outweigh it.", "The isomer shift is against Ir metal, from the density at the nucleus by a straight line that is fitted to the measured shifts of 7 sites. So few sites make the known error itself unsure, and five of them are complex ions, which we calculated in salts of our own choice."]}, "run_times": {"this_property": ["r²SCAN+rVV10 single point with electric field gradients (6 atoms, 2,700 k-points): 37 s on 4 vCPUs (Intel Xeon).", "r²SCAN+rVV10 single point with electric field gradients on a coarser k-mesh as a check (6 atoms, 1,125 k-points): 27 s on 4 vCPUs (Intel Xeon).", "r²SCAN+rVV10 single point (6 atoms, 576 k-points): 21 s on 4 vCPUs (AMD EPYC).", "Together these used 5.7 vCPU-minutes."]}}